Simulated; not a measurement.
{"formula": "ZnIn2Te4", "space_group": "I-4", "property": "the band gap in LAK, TASK, mTASK or HLE17, semilocal stand-ins for a hybrid", "method": {"name": "a meta-GGA made for gaps, starting from the crystal as relaxed in r²SCAN+rVV10", "program": "VASP 6.6.1", "settings": {"functional": "TASK"}, "run_in": "TASK", "in_general": "Each meta-GGA is self-consistent on the ground state's structure and magnetic order, without spin–orbit coupling. Against measured gaps, our mean signed errors for s–p semiconductors and for insulators over 4.5 eV were: TASK +0.1 and −0.5 eV, mTASK +0.4 and +0.5, LAK −0.2 and −2.4, HLE17 −0.3 and −1.7, and r²SCAN −0.6 and −2.5. All were low for oxides with empty d shells, and TASK averaged −0.7 in oxides and fluorides. VASP gives the levels, and our own scripts find the band edges. Any check in GPAW calls Libxc through a wrapper of our own for LAK and HLE17, and makes some of its PAW files afresh."}, "structure": {"cell": {"a": 6.157, "c": 12.335}, "sites": [["Zn", "2a", 0, 0, 0], ["In", "2b", 0, 0, 0.5], ["In", "2c", 0, 0.5, 0.25], ["Te", "8g", 0.2134, 0.2648, 0.8676]], "relaxed_in": "r²SCAN+rVV10", "starting_structure": "a calculated one from the Materials Project"}, "values": {"band_gap_in_TASK_in_eV": 1.98, "excess_of_the_least_direct_gap_over_the_band_gap_in_TASK_in_eV": 0}, "notes_on_the_results": {"notes": ["Band gap in TASK, by VASP, on the structure that r²SCAN+rVV10 gave: 1.98 eV, direct, at Γ.", "Band gap in r²SCAN+rVV10 itself, by our DFT code in the ground state: 1.37 eV, direct, at Γ."]}, "run_times": {"this_calculation": ["VASP, TASK ground state and band-edge search (7 atoms, 36 k-points): 3.2 min on 16 vCPUs (Intel Xeon)."]}}